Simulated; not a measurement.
{"formula": "KF·2H2O", "space_group": "Pmc2_1", "property": "point defect", "of": {"defect": "interstitial F"}, "method": {"name": "r²SCAN+rVV10 supercell at one k-point, searched from several starting structures in PBEsol, corrected for its size, and set against HSE06's band edges", "program": "VASP 6.6.1, with our DFT code for the band edges and the permittivity, and pydefect 0.10.1 for the correction"}, "notes": ["Charges from +1 to −1 were calculated, in a supercell of 64 atoms whose images lie 9.6 Å apart. There, at one mean-value k-point, away from Γ, VASP relaxed ten defect structures with PBEsol, and then, with r²SCAN+rVV10, the best at each charge that the defect held. A relaxation stops, often at its first step in the second functional, once it is predicted to gain under 4 meV more in the first or 8 meV in the second, and that gain is counted. One that runs out of steps may have up to 50 meV left. The size correction (after Kumagai and Oba) uses a static permittivity of 3.7 to 4.6 by axis.", "The remaining notes are on the crystal's structure and ground state.", "The gap in r²SCAN+rVV10 is typically 20 to 30% too narrow, by our tests."], "caution": "Some of these results are doubtful; see the notes after them.", "structure": {"cell": {"a": 4.054, "b": 5.099, "c": 8.654}, "sites": [["K", "2a", 0, 0.1093, 0], ["O", "2a", 0, 0.3009, 0.2903], ["O", "2b", 0.5, 0.2068, 0.6048], ["H", "2b", 0.5, 0.2739, 0.7106], ["H", "2b", 0.5, 0.3621, 0.5386], ["H", "4c", 0.1906, 0.4054, 0.3228], ["F", "2b", 0.5, 0.4028, 0.893]], "relaxed_in": "r²SCAN+rVV10", "starting_structure": "a calculated one from the Materials Project"}, "values": {"host_band_gap_eV": 7.27, "stable_charges": [1, 0, -1], "transition_levels": [{"charges": "+1/0", "above_valence_band_eV": 1.18, "below_conduction_band_eV": 6.09}, {"charges": "0/-1", "above_valence_band_eV": 2.19, "below_conduction_band_eV": 5.08}], "formation_energy_with_fermi_level_at_valence_band_top_eV": {"+1": 1.41, "0": 2.59, "-1": 4.78}, "formation_energy_with_fermi_level_in_mid_gap_eV": 1.15, "growth_for_these_energies": {"favours_the_defect": "most", "chemical_potentials_from_elements_at_0_K_eV": {"F": -2.8}, "in_equilibrium_with": ["O₂ gas at 1000 K and 1 bar", "solid H₂O from the Materials Project", "solid KHF₂ from the Materials Project"]}, "opposite_growth": {"chemical_potentials_from_elements_at_0_K_eV": {"F": -3.65}, "in_equilibrium_with": ["H₂ gas at 1000 K and 1 bar", "solid KF from the Materials Project", "solid KOH·2H₂O from the Materials Project"], "adds_to_formation_energy_eV": 0.86}, "unpaired_electrons": {"+1": 0, "0": 1, "-1": 0}, "capture_of_a_carrier": {"charge_before": 0, "captures": "electron", "zero_phonon_line_eV": 5.08, "relaxation_energy_eV": 2.98, "mean_phonon_energy_meV": null, "huang_rhys_factor": null, "classical_barrier_to_nonradiative_capture_eV": null, "emission_peak_if_radiative_eV": 2.1, "emission_width_at_300_K_eV": 1.32}}, "ground_state": {"method": "r²SCAN+rVV10", "program": "our DFT code", "energy_above_hull_meV_per_atom": 0, "magnetic_order": "none"}, "notes_on_the_results": {"notes": ["Aligned by the mean electrostatic potential, HSE06's valence-band top lies 0.94 eV below r²SCAN+rVV10's, and its conduction-band bottom 0.50 eV above r²SCAN+rVV10's, whose gap is 5.83 eV with the supercell's settings. Unless it is said below, a deep level stays put while those edges move, so its depth changes by that edge's shift.", "At a charge of −1, it has 3 H at 1.55 to 1.77 Å, and 3 H atoms have moved 0.6 to 0.8 Å off their sites. At a charge of 0, with one unpaired electron and 94% of the atoms' spin on one F and one O, it has 1 O at 2.02 Å and 2 H at 2.04 to 2.45 Å, and one O atom has moved 1.1 Å away from it. At a charge of +1, it has 1 O at 1.47 Å, and one O atom has moved 1.1 Å away from it.", "From its element at 0 K, whatever else that would form, it costs 2.80 eV less.", "At a charge of 0 the defect can capture an electron from the conduction-band bottom, which frees 5.08 eV. The atoms then rearrange, by 27.2 amu^½ Å in mass-weighted distance, and give 2.98 eV to phonons, so the emission peaks at 2.10 eV. Of that relaxation, 0.60 eV is the correction for the cell's size, mostly for the ions' polarisation beyond it. The motion and its forces are only those within the cell. An atom moves by 1.5 Å or more, so that distance is too long if a like site lies nearer. By the forces that set off that motion, the phonons' mean energy is 101 meV, and so the Huang–Rhys factor is 30. That makes the band 1.29 eV wide at half its height in the cold, and 1.32 eV at 300 K. The two states' parabolas cross 0.37 eV up, which is the classical barrier to capture without light. Any error in HSE06's gap passes into these energies. One pair of parabolas doesn't describe so long a move, so the phonons' energy, the Huang–Rhys factor and the barrier can't be trusted. In our tests in GaN, this method's emission peaks were 0.15 to 0.9 eV too low.", "F₂, H₂ and O₂ are taken as no richer than at 1000 K and 1 bar, and all else is at 0 K. With the Fermi level less than 2.49 eV below the conduction-band bottom its energy is below zero, so it would form until it had pushed the Fermi level back.", "By this method, the last hole at a charge of +1 is bound hardly more deeply, if at all, than one that traps itself in the perfect crystal, which gains 1.61 eV with its self-interaction avoided. So it may belong or pass to the host, and that charge may not be stable. Each charge's spin was chosen at a k-point that splits degenerate levels, and in PBEsol unless another came close there, so a higher one may be the true one. Only its likeliest places were calculated, so a lower one may have been missed. Only the nearest neighbours are listed, so longer bonds may be left out. HSE06 often makes so wide a gap too narrow, by a few tenths of an eV or, in the widest, by over 2 eV, so levels may lie further from one edge or both than is given, and one just inside the true gap may be missed. The edges' error also passes into the formation energies of charged states, and of those with a shallow or localised carrier."], "on_the_method": {"known_error": "This sort of defect wasn't checked systematically, but donors' levels deeper than 0.1 eV were 0.4 eV from measured ones on average, and anion vacancies' 0.6 eV; formation energies were 0.5 eV off for Schottky and Frenkel pairs, nearly all in halides, and a like calculation of neutral oxygen vacancies was 0.8 eV off."}}, "run_times": {"this_property": ["Our DFT code, r²SCAN single point, 2 runs (16 atoms): 8 s (48 k-points) and 15 s (210 k-points) on 4 vCPUs (AMD EPYC).", "Our DFT code, r²SCAN single point with band energies (16 atoms, 48 k-points, bands at 85 k-points): 7 s on 16 vCPUs (AMD EPYC).", "Our DFT code, r²SCAN single point with band energies, 2 runs (16 atoms, 48 k-points): 8 s (bands at 8 k-points) and 10 s (bands at 16 k-points) on 4 vCPUs (AMD EPYC).", "Our DFT code, HSE06 single point (16 atoms, 32 k-points): 20 s on 16 vCPUs (Intel Xeon).", "Our DFT code, r²SCAN single point with band energies (16 atoms, 108 k-points, bands at 4 k-points): 14 s on 4 vCPUs (Intel Xeon).", "Our DFT code, r²SCAN DFPT Γ-point phonons, permittivity and Born charges with their ground state (16 atoms, 48 k-points, further k-points of its own for the field's response): 39 s on 4 vCPUs (AMD EPYC 9R45).", "pydefect, finite-size charge corrections, 12 runs: 2 to 3 s each on 4 vCPUs, summing to 26 s.", "Its runs, timed or not, include those on the perfect crystal, and any on an element, but not those behind its hull of competing phases."]}}